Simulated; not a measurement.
{"series": "Competing phases: rutile TiO₂ with n times 1 Sc for Ti and 1 Sb for Ti, in the lowest arrangement found, stress-free", "what_changes": "the share", "about": "These values are gathered from the members' own records, and the series may have further members that aren't given here. A pair of members is compared in the methods that have both. The methods disagree on it if two put it in opposite orders, each by more than any stated margin, and it's otherwise too close to tell if one is within that margin. Signs are counted likewise. A percentage is null where the mean size is within the margin. Agreement between methods doesn't show that they're right.", "quantities": [{"quantity": "the anatase phase's energy over the rutile one's, in meV per formula unit", "methods_and_checks": [{"for": ["n = 0"], "about": "DFT in VASP at 0 K, in small ordered cells, from structures that the learned potential PET-MAD proposed. Each functional has its own relaxations, but for HSE06, which is on the r²SCAN+rVV10 structures. Of the checks against measurements that bear on such cells, r²SCAN+rVV10 passed none and missed 1, as the members' records say. Every method here puts undoped anatase, brookite and α-PbO₂-type TiO₂ below rutile, though all three are measured to lie above it."}, {"for": ["n = 1 in 16 formula units, Ti₁₄ScSbO₃₂", "n = 1 in 8 formula units, Ti₆ScSbO₁₆", "n = 2 in 8 formula units, Ti₄Sc₂Sb₂O₁₆", "n = 4 in 8 formula units, Sc₄Sb₄O₁₆"], "about": "DFT in VASP at 0 K, in small ordered cells, from structures that the learned potential PET-MAD proposed. Each functional has its own relaxations, but for HSE06, which is on the r²SCAN+rVV10 structures. Of the checks against measurements that bear on such cells, r²SCAN+rVV10 passed none and missed 1, as the members' records say. A doped cell is one arrangement in one shape of cell, either of which can decide the sign of a change. Every method here puts undoped anatase, brookite and α-PbO₂-type TiO₂ below rutile, though all three are measured to lie above it."}], "members": [{"member": "n = 0", "r²SCAN+rVV10": -4.3, "PBEsol": -62.8, "LDA": -34.6, "HSE06": -91.3}, {"member": "n = 1 in 16 formula units, Ti₁₄ScSbO₃₂", "r²SCAN+rVV10": 20.3, "PBEsol": -41.0, "LDA": -12.2, "HSE06": -69.6}, {"member": "n = 1 in 8 formula units, Ti₆ScSbO₁₆", "note": "As the cell repeats, its added Sb and Sc atoms form endless sheets of sites under 4.7 Å apart.", "r²SCAN+rVV10": 46.4, "PBEsol": -15.5, "LDA": 12.2, "HSE06": -37.7}, {"member": "n = 2 in 8 formula units, Ti₄Sc₂Sb₂O₁₆", "note": "As the cell repeats, its added Sc and Sb atoms form endless sheets of sites under 4.7 Å apart.", "r²SCAN+rVV10": 80.1, "PBEsol": 12.0, "LDA": 44.4, "HSE06": -8.9}, {"member": "n = 4 in 8 formula units, Sc₄Sb₄O₁₆", "note": "As the cell repeats, its added Sb and Sc atoms form an endless network of sites under 4.7 Å apart.", "r²SCAN+rVV10": 183.9, "PBEsol": 107.0, "LDA": 146.9, "HSE06": 89.9}], "agreement": {"margin": 1.5, "all methods": {"on_each_member's_sign": {"agree": 2, "disagree": 3}, "on_each_pair's_order": {"agree": 10, "disagree": 0}}, "PBEsol against r²SCAN+rVV10": {"on_each_member's_sign": {"agree": 3, "disagree": 2}, "on_each_pair's_order": {"agree": 10, "disagree": 0}, "mean_difference": -65.3, "mean_absolute_difference_as_percent_of_the_mean_size": 97.5, "mean_absolute_difference_in_changes_between_members_as_percent_of_their_mean_size": 10.0}, "LDA against r²SCAN+rVV10": {"on_each_member's_sign": {"agree": 4, "disagree": 1}, "on_each_pair's_order": {"agree": 10, "disagree": 0}, "mean_difference": -33.9, "mean_absolute_difference_as_percent_of_the_mean_size": 50.7, "mean_absolute_difference_in_changes_between_members_as_percent_of_their_mean_size": 3.8}, "HSE06 against r²SCAN+rVV10": {"on_each_member's_sign": {"agree": 2, "disagree": 3}, "on_each_pair's_order": {"agree": 10, "disagree": 0}, "mean_difference": -88.8, "mean_absolute_difference_as_percent_of_the_mean_size": 132.5, "mean_absolute_difference_in_changes_between_members_as_percent_of_their_mean_size": 5.2}}}, {"quantity": "the α-PbO₂-type phase's energy over the rutile one's, in meV per formula unit", "methods_and_checks": [{"for": ["n = 0"], "about": "DFT in VASP at 0 K, in small ordered cells, from structures that the learned potential PET-MAD proposed. Each functional has its own relaxations, but for HSE06, which is on the r²SCAN+rVV10 structures. Of the checks against measurements that bear on such cells, r²SCAN+rVV10 passed none and missed 1, as the members' records say. Every method here puts undoped anatase, brookite and α-PbO₂-type TiO₂ below rutile, though all three are measured to lie above it."}, {"for": ["n = 1 in 16 formula units, Ti₁₄ScSbO₃₂", "n = 1 in 8 formula units, Ti₆ScSbO₁₆", "n = 2 in 8 formula units, Ti₄Sc₂Sb₂O₁₆", "n = 4 in 8 formula units, Sc₄Sb₄O₁₆"], "about": "DFT in VASP at 0 K, in small ordered cells, from structures that the learned potential PET-MAD proposed. Each functional has its own relaxations, but for HSE06, which is on the r²SCAN+rVV10 structures. Of the checks against measurements that bear on such cells, r²SCAN+rVV10 passed none and missed 1, as the members' records say. A doped cell is one arrangement in one shape of cell, either of which can decide the sign of a change. Every method here puts undoped anatase, brookite and α-PbO₂-type TiO₂ below rutile, though all three are measured to lie above it."}], "members": [{"member": "n = 0", "r²SCAN+rVV10": -26.6, "PBEsol": -22.4, "LDA": -28.5, "HSE06": -6.2}, {"member": "n = 1 in 16 formula units, Ti₁₄ScSbO₃₂", "r²SCAN+rVV10": -25.8, "PBEsol": -22.7, "LDA": -29.9, "HSE06": -8.7}, {"member": "n = 1 in 8 formula units, Ti₆ScSbO₁₆", "note": "As the cell repeats, its added Sb and Sc atoms form endless sheets of sites under 4.7 Å apart.", "r²SCAN+rVV10": -20.7, "PBEsol": -17.0, "LDA": -25.3, "HSE06": -0.6}, {"member": "n = 2 in 8 formula units, Ti₄Sc₂Sb₂O₁₆", "note": "As the cell repeats, its added Sc and Sb atoms form endless sheets of sites under 4.7 Å apart. The α-PbO₂-type cell is partly rebuilt, since its framework has 4 bonds that the ideal phase lacks.", "r²SCAN+rVV10": -58.3, "PBEsol": -45.2, "LDA": -63.0, "HSE06": -30.3}, {"member": "n = 4 in 8 formula units, Sc₄Sb₄O₁₆", "note": "As the cell repeats, its added Sb and Sc atoms form an endless network of sites under 4.7 Å apart.", "r²SCAN+rVV10": -18.0, "PBEsol": -9.8, "LDA": -15.4, "HSE06": -7.8}], "agreement": {"margin": 1.5, "all methods": {"on_each_member's_sign": {"agree": 4, "disagree": 0, "too_close_to_tell": 1}, "on_each_pair's_order": {"agree": 6, "disagree": 2, "too_close_to_tell": 2}}, "PBEsol against r²SCAN+rVV10": {"on_each_member's_sign": {"agree": 5, "disagree": 0}, "on_each_pair's_order": {"agree": 9, "disagree": 0, "too_close_to_tell": 1}, "mean_difference": 6.46, "mean_absolute_difference_as_percent_of_the_mean_size": 21.6, "mean_absolute_difference_in_changes_between_members_as_percent_of_their_mean_size": 28.3}, "LDA against r²SCAN+rVV10": {"on_each_member's_sign": {"agree": 5, "disagree": 0}, "on_each_pair's_order": {"agree": 9, "disagree": 0, "too_close_to_tell": 1}, "mean_difference": -2.54, "mean_absolute_difference_as_percent_of_the_mean_size": 12.0, "mean_absolute_difference_in_changes_between_members_as_percent_of_their_mean_size": 20.0}, "HSE06 against r²SCAN+rVV10": {"on_each_member's_sign": {"agree": 4, "disagree": 0, "too_close_to_tell": 1}, "on_each_pair's_order": {"agree": 6, "disagree": 2, "too_close_to_tell": 2}, "mean_difference": 19.2, "mean_absolute_difference_as_percent_of_the_mean_size": 64.1, "mean_absolute_difference_in_changes_between_members_as_percent_of_their_mean_size": 45.0}}}]}